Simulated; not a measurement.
{"material": "amorphous Zn₀.₈La₀.₂O₁.₁ on monolayer MoSe₂", "family": "amorphous insulators on monolayer channels", "design": {"channel": "MoSe2", "host": "Zn", "guest": "La", "share": 0.2, "nitrogen": 0}, "what": "one periodic stack of amorphous Zn₀.₈La₀.₂O₁.₁ and monolayer MoSe₂, with two interfaces", "formula": "La14Mo12Zn56H8O81Se24", "method": "A stack is periodic, with one perfect trigonal prismatic sheet of 12 formula units between the two faces of a film of the insulator. The film was melted and quenched alone by the learned potential PET-MAD, with every mass set to 25 u, and four hydrogens on each face, which extra anions balance (two H₂O in an oxide). Restraints kept it within 21 Å, the anions apart, and each hydrogen on an anion near its face. That potential, with D3's dispersion, laid the sheet on the film and set the stack's height. Then r²SCAN+rVV10 relaxed its atoms for up to about eight steps at Γ, and r²SCAN at one other k-point lined up the sheet and the film's middle by the potentials at their atoms. The insulator's edges are medians over 6 cells of the glass alone, which PET-MAD quenched and r²SCAN relaxed. They are from PBE0 with 1/ε∞ of exact exchange, in one snapshot of PET-MAD's zero-point and 300 K vibrations. The sheet is cut from the 2H crystal, as r²SCAN+rVV10 relaxes that. Its edges are the free sheet's in HSE06, each moved as spin–orbit coupling moves r²SCAN's. The code is our DFT code, but for the crystal, the spin–orbit shifts and the glass's ε∞, which are VASP's.", "check_against_measurements": {"summary": "This method failed its check, against 20 barriers for holes by photoemission on MoS₂ and WS₂ of one or more layers. A change of insulator was 1.31 eV off (root mean square), where 0.5 was allowed and predicting no change gives 1.28. The values were 1.0 eV off, and the worst, one each of TiO₂ and ZnO, 2.5 eV. Three changes of channel on silica were 0.95 eV off, against 0.57. Six conduction edges by internal photoemission were from 0.4 eV too low to 1.4 eV too high. These figures are from before hydrogen was tethered to the anions in the melt. The channel's gap, which the barrier for electrons subtracts, is unchecked, as are the density, the permittivity and the bonds.", "properties": {}}, "caveats": ["The barriers rest on the dipoles of the film's faces, which the potential and the assumed amount of hydrogen set, and the standard errors leave that out. The potential feels no long-range field, and nothing keeps a film unpolarised. So a stack's barriers are for the film's middle, between faces whose own can differ by 2 eV. An insulator that is grown on a sheet may meet it quite differently, and its screening of the sheet's gap isn't included.", "A stack has a gap if r²SCAN gives it over 0.3 eV at its one k-point. The others are averaged in, and the mean is unsound if they are the majority.", "By our own rule, a cell is partly crystallised if its cations' strongest Bragg peak is over half a perfect crystal's. Glassy ones have 0.15 to 0.4 of it, and some lie between.", "The hybrid's gaps of these glasses can miss those of real films by about 2 eV either way. Silica's is 9.9 eV against a measured 8.9 (Afanas'ev and Stesmans, 2000).", "The quick quench leaves defects in some films, such as molecules of water, or silicon with under four anions."], "this_stack": {"electron_barrier_ev": 1.292, "hole_barrier_ev": 0.546, "r2scan_gap_at_one_k_point_ev": 1.084}, "mean_of_all_stacks": {"electron_barrier_ev": 1.01, "hole_barrier_ev": 0.829, "percent_with_a_gap": 100.0}, "partly_crystallised": false, "strongest_bragg_peak_of_the_cations": 0.172, "closest_pair_across_without_hydrogen": {"atoms": "Se–O", "angstrom": 2.93}, "hydrogens_on_no_anion": 0, "oxygens_with_two_or_more_hydrogens": 0, "quench_ps": 16.5, "structure_from_learned_potential": {"lattice_angstrom": [[11.46, 0.0, 0.0], [-5.73, 9.924, 0.0], [0.0, 0.0, 26.267]], "sites_fractional": [["Mo", 0.1637, 0.6922, 0.0632], ["Se", 0.8299, 0.3586, 0.0008], ["Se", 0.8332, 0.3623, 0.1267], ["Mo", 0.333, 0.0271, 0.0626], ["Se", 0.9974, 0.6921, 0.9996], ["Se", 0.9979, 0.6953, 0.1253], ["Mo", 0.1662, 0.1962, 0.0619], ["Se", 0.8301, 0.8607, 0.0012], ["Se", 0.8334, 0.8601, 0.1269], ["Mo", 0.3317, 0.5257, 0.0631], ["Se", 0.9954, 0.194, 0.0011], ["Se", 0.0006, 0.195, 0.1268], ["Mo", 0.4968, 0.8588, 0.0653], ["Se", 0.1649, 0.5259, 1.0], ["Se", 0.166, 0.5272, 0.1259], ["Mo", 0.4974, 0.3599, 0.0635], ["Se", 0.1662, 0.0272, 0.9992], ["Se", 0.1664, 0.0293, 0.1231], ["Mo", 0.6641, 0.6922, 0.064], ["Se", 0.3329, 0.3613, 0.9991], ["Se", 0.3304, 0.3594, 0.1261], ["Mo", 0.8315, 0.0279, 0.0647], ["Se", 0.4988, 0.6946, 0.0011], ["Se", 0.4973, 0.6911, 0.1272], ["Mo", 0.6646, 0.1941, 0.0648], ["Se", 0.3318, 0.8579, 0.0011], ["Se", 0.3284, 0.8594, 0.1269], ["Mo", 0.8307, 0.5264, 0.0633], ["Se", 0.5003, 0.1947, 0.0005], ["Se", 0.4962, 0.1931, 0.1269], ["Mo", 0.9988, 0.8604, 0.0622], ["Se", 0.6636, 0.526, 0.0007], ["Se", 0.6645, 0.526, 0.1267], ["Mo", 0.9985, 0.3609, 0.0635], ["Se", 0.6622, 0.0255, 0.0036], ["Se", 0.6648, 0.0272, 0.1283], ["O", 0.8509, 0.6616, 0.5284], ["Zn", 0.4794, 0.2933, 0.4318], ["Zn", 0.6073, 0.8639, 0.3342], ["O", 0.6908, 0.2725, 0.2429], ["Zn", 0.0547, 0.7606, 0.3596], ["Zn", 0.2547, 0.6437, 0.292], ["O", 0.3628, 0.1271, 0.5645], ["O", 0.7914, 0.374, 0.5304], ["O", 0.4115, 0.785, 0.6321], ["O", 0.1837, 0.0573, 0.75], ["O", 0.5467, 0.6213, 0.5673], ["O", 0.4052, 0.5885, 0.7434], ["Zn", 0.5624, 0.2614, 0.7564], ["Zn", 0.7321, 0.1426, 0.2687], ["Zn", 0.4764, 0.1513, 0.86], ["Zn", 0.555, 0.5494, 0.7606], ["O", 0.231, 0.4682, 0.63], ["O", 0.8735, 0.8754, 0.8092], ["Zn", 0.6654, 0.9835, 0.7764], ["Zn", 0.3838, 0.1245, 0.6384], ["O", 0.9565, 0.6272, 0.6861], ["O", 0.5293, 0.5418, 0.8365], ["Zn", 0.0983, 0.7707, 0.2432], ["O", 0.062, 0.6086, 0.5979], ["O", 0.4948, 0.0148, 0.8982], ["Zn", 0.9556, 0.6954, 0.4675], ["O", 0.5687, 0.5383, 0.4042], ["Zn", 0.6904, 0.2232, 0.6663], ["Zn", 0.8956, 0.6347, 0.6118], ["O", 0.5924, 0.895, 0.7137], ["Zn", 0.7994, 0.2235, 0.5684], ["O", 0.2276, 0.937, 0.6453], ["O", 0.6909, 0.7835, 0.4619], ["Zn", 0.2971, 0.2316, 0.7226], ["O", 0.7478, 0.9978, 0.2895], ["O", 0.2555, 0.4789, 0.2818], ["O", 0.7616, 0.0655, 0.8981], ["La", 0.0358, 0.4688, 0.6698], ["O", 0.2675, 0.5112, 0.4171], ["O", 0.3108, 0.6129, 0.5217], ["Zn", 0.3218, 0.7004, 0.3921], ["Zn", 0.9083, 0.0872, 0.648], ["O", 0.9057, 0.9332, 0.3804], ["O", 0.8178, 0.5592, 0.7942], ["O", 0.8032, 0.6631, 0.8876], ["Zn", 0.2643, 0.9478, 0.4254], ["Zn", 0.9418, 0.2147, 0.9036], ["Zn", 0.6632, 0.9386, 0.463], ["Zn", 0.1684, 0.4898, 0.8609], ["La", 0.8871, 0.4845, 0.3017], ["Zn", 0.4435, 0.6509, 0.8179], ["La", 0.0409, 0.8641, 0.6979], ["O", 0.6298, 0.3081, 0.8329], ["Zn", 0.5503, 0.2664, 0.2964], ["O", 0.615, 0.1152, 0.6045], ["La", 0.7717, 0.8202, 0.5528], ["Zn", 0.7333, 0.8398, 0.6968], ["O", 0.0076, 0.3261, 0.5418], ["O", 0.3331, 0.2821, 0.3903], ["O", 0.5693, 0.8782, 0.5286], ["O", 0.3711, 0.2529, 0.2856], ["O", 0.9442, 0.8239, 0.6154], ["O", 0.9199, 0.335, 0.4172], ["O", 0.6766, 0.7333, 0.3263], ["Zn", 0.5595, 0.1031, 0.3931], ["O", 0.9146, 0.9858, 0.7086], ["O", 0.5235, 0.096, 0.32], ["La", 0.8561, 0.3607, 0.8057], ["Zn", 0.2228, 0.3264, 0.4329], ["Zn", 0.6972, 0.4767, 0.54], ["La", 0.0127, 0.1137, 0.7824], ["O", 0.3655, 0.2858, 0.652], ["O", 0.021, 0.5726, 0.2291], ["Zn", 0.767, 0.313, 0.4605], ["O", 0.7483, 0.1332, 0.4936], ["O", 0.074, 0.1263, 0.6107], ["O", 0.494, 0.1305, 0.6982], ["O", 0.2754, 0.8561, 0.547], ["O", 0.6558, 0.3127, 0.4072], ["O", 0.0434, 0.1784, 0.4348], ["Zn", 0.0838, 0.5049, 0.4145], ["O", 0.0674, 0.1443, 0.3108], ["O", 0.427, 0.716, 0.3346], ["O", 0.6621, 0.4508, 0.3128], ["La", 0.8876, 0.1388, 0.3667], ["O", 0.2665, 0.7705, 0.7207], ["O", 0.2911, 0.674, 0.8405], ["Zn", 0.203, 0.4521, 0.5574], ["Zn", 0.7067, 0.4946, 0.3851], ["O", 0.3124, 0.1594, 0.8559], ["O", 0.2477, 0.3249, 0.5138], ["O", 0.4197, 0.0057, 0.7997], ["La", 0.4657, 0.5179, 0.3268], ["Zn", 0.2201, 0.4437, 0.7581], ["O", 0.8222, 0.1466, 0.7869], ["O", 0.3447, 0.833, 0.4385], ["Zn", 0.3687, 0.3386, 0.8318], ["O", 0.6864, 0.6488, 0.709], ["Zn", 0.2401, 0.7229, 0.4958], ["O", 0.1107, 0.808, 0.8069], ["Zn", 0.2382, 0.9996, 0.8112], ["Zn", 0.6729, 0.4963, 0.8456], ["O", 0.739, 0.9173, 0.627], ["O", 0.9883, 0.3861, 0.8803], ["Zn", 0.7526, 0.7484, 0.3971], ["O", 0.0573, 0.5966, 0.4738], ["La", 0.5237, 0.5137, 0.642], ["Zn", 0.9848, 0.502, 0.5367], ["O", 0.2201, 0.3726, 0.8266], ["O", 0.1174, 0.6228, 0.3544], ["O", 0.2086, 0.9568, 0.3533], ["La", 0.1265, 0.9442, 0.5598], ["Zn", 0.0035, 0.9875, 0.4444], ["Zn", 0.449, 0.7245, 0.5699], ["O", 0.4351, 0.1046, 0.4456], ["O", 0.4573, 0.3522, 0.7603], ["Zn", 0.1676, 0.6857, 0.7828], ["O", 0.9536, 0.7157, 0.2957], ["O", 0.8727, 0.2432, 0.6423], ["O", 0.0761, 0.4933, 0.7629], ["O", 0.1002, 0.8928, 0.4638], ["Zn", 0.0675, 0.1832, 0.5423], ["O", 0.7, 0.497, 0.6151], ["La", 0.49, 0.0316, 0.5238], ["Zn", 0.2223, 0.1405, 0.3402], ["Zn", 0.7883, 0.5432, 0.7199], ["Zn", 0.3757, 0.2761, 0.5339], ["O", 0.998, 0.086, 0.8819], ["O", 0.0687, 0.9207, 0.2306], ["O", 0.651, 0.9964, 0.3946], ["O", 0.5769, 0.8433, 0.829], ["O", 0.534, 0.4005, 0.4984], ["O", 0.1467, 0.282, 0.7184], ["Zn", 0.4092, 0.7317, 0.7037], ["O", 0.7438, 0.3503, 0.7214], ["Zn", 0.5924, 0.9517, 0.6365], ["La", 0.895, 0.8888, 0.2918], ["O", 0.8763, 0.6578, 0.3995], ["Zn", 0.3474, 0.9512, 0.3084], ["O", 0.2729, 0.8061, 0.2642], ["Zn", 0.1913, 0.2887, 0.6447], ["Zn", 0.2403, 0.7814, 0.6169], ["Zn", 0.0992, 0.3163, 0.2863], ["La", 0.7601, 0.8621, 0.8774], ["O", 0.9182, 0.2929, 0.2971], ["Zn", 0.9422, 0.2369, 0.4757], ["Zn", 0.9254, 0.7406, 0.819], ["Zn", 0.42, 0.8712, 0.8456], ["Zn", 0.3831, 0.9576, 0.7265], ["La", 0.4784, 0.5793, 0.4764], ["O", 0.9652, 0.0022, 0.5171], ["H", 0.335, 0.2312, 0.2517], ["H", 0.0668, 0.5431, 0.2063], ["H", 0.1229, 0.9883, 0.2061], ["H", 0.6717, 0.2704, 0.2071], ["H", 0.0879, 0.1062, 0.8913], ["H", 0.4486, 0.9918, 0.9305], ["H", 0.6784, 0.0685, 0.9001], ["H", 0.848, 0.6449, 0.9149]]}, "structure_after_r2scan": {"lattice_angstrom": [[11.46, 0.0, 0.0], [-5.73, 9.924, 0.0], [0.0, 0.0, 26.267]], "sites_fractional": [["Mo", 0.153, 0.7488, 0.0668], ["Se", 0.8185, 0.4153, 0.0028], ["Se", 0.8229, 0.4187, 0.1297], ["Mo", 0.3206, 0.0839, 0.0673], ["Se", 0.9875, 0.75, 0.0034], ["Se", 0.9858, 0.7479, 0.1298], ["Mo", 0.1543, 0.2507, 0.0658], ["Se", 0.8214, 0.9163, 0.0048], ["Se", 0.8215, 0.9156, 0.1309], ["Mo", 0.3223, 0.5834, 0.0654], ["Se", 0.9849, 0.2479, 0.0033], ["Se", 0.9885, 0.2517, 0.1299], ["Mo", 0.4865, 0.916, 0.0679], ["Se", 0.1541, 0.5833, 0.0024], ["Se", 0.1567, 0.5825, 0.1281], ["Mo", 0.486, 0.4158, 0.0666], ["Se", 0.1548, 0.0828, 0.0033], ["Se", 0.1541, 0.0857, 0.1297], ["Mo", 0.6534, 0.7497, 0.0672], ["Se", 0.3211, 0.4161, 0.0021], ["Se", 0.3198, 0.4169, 0.1296], ["Mo", 0.8204, 0.0828, 0.0677], ["Se", 0.4894, 0.7528, 0.0029], ["Se", 0.486, 0.748, 0.1305], ["Mo", 0.6537, 0.2507, 0.0678], ["Se", 0.3196, 0.9164, 0.0051], ["Se", 0.3185, 0.9157, 0.131], ["Mo", 0.8199, 0.5827, 0.0663], ["Se", 0.4875, 0.2491, 0.0037], ["Se", 0.4864, 0.2508, 0.1309], ["Mo", 0.9885, 0.9165, 0.0672], ["Se", 0.652, 0.5827, 0.0036], ["Se", 0.6531, 0.5822, 0.1301], ["Mo", 0.987, 0.4166, 0.0658], ["Se", 0.6533, 0.0841, 0.0059], ["Se", 0.6539, 0.0827, 0.1313], ["O", 0.8542, 0.6499, 0.5281], ["Zn", 0.4819, 0.2788, 0.4303], ["Zn", 0.6121, 0.8527, 0.3321], ["O", 0.6897, 0.2592, 0.2421], ["Zn", 0.0584, 0.7506, 0.3599], ["Zn", 0.2604, 0.6318, 0.2902], ["O", 0.3654, 0.1148, 0.5622], ["O", 0.7943, 0.3616, 0.5291], ["O", 0.4149, 0.7737, 0.6321], ["O", 0.1867, 0.0404, 0.7506], ["O", 0.5495, 0.6091, 0.5666], ["O", 0.4062, 0.5766, 0.7443], ["Zn", 0.5646, 0.2502, 0.755], ["Zn", 0.7311, 0.131, 0.2694], ["Zn", 0.4822, 0.1355, 0.8578], ["Zn", 0.5537, 0.5346, 0.7603], ["O", 0.2294, 0.4547, 0.6298], ["O", 0.8825, 0.8625, 0.81], ["Zn", 0.6632, 0.9743, 0.7774], ["Zn", 0.3882, 0.1108, 0.6361], ["O", 0.9596, 0.6175, 0.6855], ["O", 0.5281, 0.5261, 0.8365], ["Zn", 0.1, 0.7588, 0.2444], ["O", 0.064, 0.5955, 0.5967], ["O", 0.4891, 0.9954, 0.8993], ["Zn", 0.9577, 0.6823, 0.4665], ["O", 0.5703, 0.5298, 0.4026], ["Zn", 0.6915, 0.2129, 0.6646], ["Zn", 0.8988, 0.6231, 0.6093], ["O", 0.5948, 0.8857, 0.7145], ["Zn", 0.8021, 0.2117, 0.5676], ["O", 0.2326, 0.9239, 0.6434], ["O", 0.6952, 0.773, 0.4607], ["Zn", 0.2992, 0.2137, 0.7212], ["O", 0.7529, 0.9876, 0.2871], ["O", 0.2583, 0.4664, 0.2779], ["O", 0.7499, 0.0346, 0.9096], ["La", 0.0362, 0.4569, 0.6679], ["O", 0.2716, 0.5, 0.4156], ["O", 0.3128, 0.6004, 0.5217], ["Zn", 0.3238, 0.6876, 0.3895], ["Zn", 0.9096, 0.073, 0.6471], ["O", 0.9099, 0.9208, 0.3782], ["O", 0.8177, 0.5497, 0.7927], ["O", 0.8035, 0.6446, 0.8886], ["Zn", 0.2695, 0.9364, 0.4237], ["Zn", 0.9173, 0.1917, 0.8945], ["Zn", 0.6661, 0.927, 0.4615], ["Zn", 0.1635, 0.4693, 0.8573], ["La", 0.8893, 0.4735, 0.3039], ["Zn", 0.4465, 0.6387, 0.8184], ["La", 0.0457, 0.8537, 0.6945], ["O", 0.6328, 0.2962, 0.8321], ["Zn", 0.5517, 0.2542, 0.2951], ["O", 0.6164, 0.1034, 0.6034], ["La", 0.7742, 0.8099, 0.5516], ["Zn", 0.7323, 0.8262, 0.6966], ["O", 0.0094, 0.3118, 0.5405], ["O", 0.3372, 0.2711, 0.3882], ["O", 0.5725, 0.8648, 0.5275], ["O", 0.3731, 0.2378, 0.2839], ["O", 0.9485, 0.8136, 0.6133], ["O", 0.9228, 0.322, 0.4153], ["O", 0.6814, 0.722, 0.3234], ["Zn", 0.5656, 0.0914, 0.3914], ["O", 0.9151, 0.9721, 0.7086], ["O", 0.5308, 0.0834, 0.3175], ["La", 0.8579, 0.354, 0.8029], ["Zn", 0.2255, 0.3143, 0.4312], ["Zn", 0.7, 0.4639, 0.5382], ["La", 0.0157, 0.0991, 0.7818], ["O", 0.3664, 0.2698, 0.6512], ["O", 0.0071, 0.5608, 0.2249], ["Zn", 0.7696, 0.2998, 0.459], ["O", 0.7513, 0.1214, 0.4922], ["O", 0.0755, 0.1129, 0.61], ["O", 0.4969, 0.1188, 0.6973], ["O", 0.2781, 0.8425, 0.5448], ["O", 0.6599, 0.3016, 0.4053], ["O", 0.0469, 0.166, 0.433], ["Zn", 0.0869, 0.492, 0.4134], ["O", 0.0712, 0.1303, 0.3079], ["O", 0.4309, 0.7052, 0.332], ["O", 0.6649, 0.4387, 0.3124], ["La", 0.8921, 0.1276, 0.3652], ["O", 0.2704, 0.7593, 0.7217], ["O", 0.2925, 0.6557, 0.8418], ["Zn", 0.2052, 0.4387, 0.5569], ["Zn", 0.707, 0.4839, 0.3852], ["O", 0.3182, 0.1448, 0.8564], ["O", 0.2503, 0.3134, 0.5125], ["O", 0.4276, 0.9916, 0.7993], ["La", 0.4687, 0.5061, 0.3255], ["Zn", 0.223, 0.4285, 0.7568], ["O", 0.8225, 0.1314, 0.7958], ["O", 0.3495, 0.821, 0.4359], ["Zn", 0.3671, 0.321, 0.8306], ["O", 0.6827, 0.6334, 0.708], ["Zn", 0.2444, 0.7097, 0.4931], ["O", 0.1193, 0.7918, 0.8136], ["Zn", 0.2421, 0.9839, 0.8119], ["Zn", 0.6735, 0.4835, 0.8443], ["O", 0.7393, 0.9038, 0.6269], ["O", 0.9831, 0.3719, 0.8789], ["Zn", 0.7549, 0.7371, 0.3955], ["O", 0.0598, 0.584, 0.4723], ["La", 0.5271, 0.4968, 0.64], ["Zn", 0.9887, 0.4888, 0.5351], ["O", 0.2144, 0.3493, 0.8252], ["O", 0.1204, 0.6114, 0.3527], ["O", 0.2149, 0.9444, 0.3508], ["La", 0.1303, 0.9311, 0.5568], ["Zn", 0.0061, 0.9749, 0.4426], ["Zn", 0.452, 0.7124, 0.5698], ["O", 0.4409, 0.0919, 0.4436], ["O", 0.4572, 0.3372, 0.7601], ["Zn", 0.1717, 0.6725, 0.7829], ["O", 0.9567, 0.7066, 0.2955], ["O", 0.8736, 0.2305, 0.6422], ["O", 0.0791, 0.4798, 0.7624], ["O", 0.1033, 0.8795, 0.4609], ["Zn", 0.07, 0.1702, 0.5416], ["O", 0.7047, 0.481, 0.6143], ["La", 0.4936, 0.0188, 0.5226], ["Zn", 0.2261, 0.1276, 0.3394], ["Zn", 0.7901, 0.5339, 0.718], ["Zn", 0.3796, 0.2661, 0.5328], ["O", 0.9918, 0.0735, 0.8837], ["O", 0.0811, 0.9143, 0.2251], ["O", 0.6575, 0.9853, 0.3924], ["O", 0.58, 0.8303, 0.8305], ["O", 0.5366, 0.3898, 0.4963], ["O", 0.1499, 0.2657, 0.7179], ["Zn", 0.4115, 0.7193, 0.7035], ["O", 0.7459, 0.3395, 0.7203], ["Zn", 0.5947, 0.9416, 0.6369], ["La", 0.8996, 0.8792, 0.2905], ["O", 0.8787, 0.6458, 0.3985], ["Zn", 0.3536, 0.9376, 0.3065], ["O", 0.2762, 0.7924, 0.2611], ["Zn", 0.1932, 0.2757, 0.644], ["Zn", 0.2443, 0.7678, 0.6144], ["Zn", 0.1025, 0.3032, 0.2848], ["La", 0.7628, 0.8446, 0.8763], ["O", 0.9224, 0.2832, 0.296], ["Zn", 0.9454, 0.2241, 0.4743], ["Zn", 0.9331, 0.7269, 0.8198], ["Zn", 0.4182, 0.853, 0.8458], ["Zn", 0.3872, 0.9462, 0.7257], ["La", 0.4801, 0.569, 0.4755], ["O", 0.97, 0.9897, 0.5155], ["H", 0.3402, 0.2248, 0.2494], ["H", 0.0684, 0.5318, 0.2134], ["H", 0.1617, 0.0009, 0.2246], ["H", 0.7072, 0.2858, 0.2066], ["H", 0.0848, 0.1032, 0.892], ["H", 0.434, 0.9721, 0.9295], ["H", 0.6649, 0.034, 0.9058], ["H", 0.849, 0.6249, 0.9153]]}, "definitions": "The barrier for holes is the channel's valence edge less the insulator's, and that for electrons is the insulator's conduction edge less the channel's. By our own rule, the glass's valence edge passes over one filled level for every 20 anions, which in oxides usually puts it 0.2 to 0.7 eV under the highest, and with nitrogen can put it further. Its conduction edge passes over up to as many empty levels that are spread over fewer than ten atoms.", "run_times": ["r²SCAN and HSE06 on the channel in our DFT code, 2 runs (3 to 12 atoms): 10 to 58 s each on 16 vCPUs (AMD EPYC).", "melt, quench and vibrations of the glass with PET-MAD, 6 runs (126 atoms): 1,980 to 3,028 s each on 4 vCPUs (AMD EPYC).", "r²SCAN relaxation of the glass in our DFT code, 6 runs (126 atoms): 146 to 790 s each on 16 vCPUs (AMD EPYC).", "levels of the glass in our DFT code, once with HSE06 and twice with dielectric-dependent PBE0, 6 runs (126 atoms): 514 to 876 s each on 16 vCPUs (AMD EPYC).", "melt and quench of the film with PET-MAD, 16 runs (159 atoms): 1,170 to 3,720 s each on 4 vCPUs (AMD EPYC, Intel Xeon).", "relaxation of the sheet on the film with PET-MAD and D3, 16 runs (195 atoms): 300 to 738 s each on 4 vCPUs (AMD EPYC, Intel Xeon).", "r²SCAN+rVV10 relaxation of the stack in our DFT code, 16 runs (195 atoms): 84 to 333 s each on 16 vCPUs (AMD EPYC, Intel Xeon)."]}